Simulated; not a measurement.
{"formula": "K2ScSi4O10F", "space_group": "I4/m", "property": "Seebeck coefficient against doping and temperature", "of": {"carriers": "holes"}, "method": {"name": "Boltzmann equation at a constant relaxation time, on r²SCAN's bands with spin–orbit coupling", "program": "The DFT code and BoltzTraP2 26.3.1", "known_error": "In our only tests with gaps over 1 eV in r²SCAN, on three oxides and TiCoSb, whose gaps reach 2.2 eV, it fell short of all 14 measured coefficients, typically by a third."}, "notes": ["BoltzTraP2 interpolated the bands from 80 k-points that symmetry leaves distinct, and misses further points near the edges by about 2 meV.", "Each mass is that of one parabolic band with as many holes and the same conductivity or Seebeck coefficient.", "The values without an axis are for grains of all orientations side by side.", "While one sign of carrier conducts, the coefficient depends on how the relaxation time changes with energy, and not on its length. The second set of values has scattering in proportion to the density of states, which in doped crystals missed measurements by more, nearly always falling short, and sometimes had the wrong sign.", "The highest power factor is sought among the dopings of 10¹⁷ to 10²¹ per cm³ that give the coefficient the carriers' own sign, and leave the Fermi level within 0.5 eV of the gap.", "Doping only moves the Fermi level in the static crystal's bands, which is crude at 10²¹ per cm³. Phonon drag and polarons are left out, and whether the crystal can be so doped or so heated isn't calculated.", "The remaining notes are on the crystal's structure and ground state.", "The gap in r²SCAN is typically 20 to 30% too narrow, by our tests."], "values": {"net_doping_per_cm3": [1e+18, 1e+19, 1e+20, 1e+21], "seebeck_coefficient_microvolt_per_K": {"300 K": [684, 486, 288, 99], "600 K": [739, 541, 342, 143], "900 K": [767, 568, 370, 169]}, "seebeck_coefficient_with_scattering_by_density_of_states_microvolt_per_K": {"300 K": [633, 435, 240, 59], "600 K": [707, 508, 311, 118], "900 K": [746, 548, 350, 153]}, "seebeck_coefficient_by_axis_microvolt_per_K": {"a": {"300 K": [686, 487, 290, 100], "600 K": [740, 541, 343, 143], "900 K": [766, 568, 369, 168]}, "c": {"300 K": [661, 463, 266, 89], "600 K": [732, 534, 336, 143], "900 K": [778, 580, 382, 189]}}, "conductivity_over_relaxation_time_1e18_per_ohm_m_s": {"300 K": [0.0076, 0.076, 0.76, 6.5], "600 K": [0.0052, 0.052, 0.51, 4.3], "900 K": [0.0036, 0.036, 0.36, 3.1]}, "conductivity_over_relaxation_time_by_axis_1e18_per_ohm_m_s": {"a": {"300 K": [0.011, 0.11, 1.1, 9.2], "600 K": [0.0073, 0.073, 0.72, 6.1], "900 K": [0.0051, 0.051, 0.5, 4.3]}, "c": {"300 K": [0.0015, 0.015, 0.14, 1.0], "600 K": [0.0009, 0.009, 0.088, 0.71], "900 K": [0.00063, 0.0063, 0.062, 0.54]}}, "fermi_level_below_the_valence_band_top_eV": {"300 K": [-0.14, -0.08, -0.02, 0.06], "600 K": [-0.35, -0.23, -0.11, 0.03], "900 K": [-0.57, -0.39, -0.21, -0.02]}, "conductivity_mass_in_electron_masses": {"300 K": [3.7, 3.7, 3.7, 4.3], "600 K": [5.4, 5.5, 5.5, 6.6], "900 K": [7.8, 7.8, 7.9, 9.2]}, "seebeck_mass_in_electron_masses": {"300 K": [4.4, 4.4, 4.3, 3.6], "600 K": [3.4, 3.4, 3.3, 2.8], "900 K": [2.8, 2.8, 2.7, 2.4]}, "highest_power_factor_over_relaxation_time_1e10_W_per_m_K2_s": {"300 K": 8.7, "600 K": 9.8, "900 K": 9.1}, "doping_at_that_power_factor_per_cm3": {"300 K": 4e+20, "600 K": 6e+20, "900 K": 7e+20}, "seebeck_coefficient_at_that_power_factor_microvolt_per_K": {"300 K": 173, "600 K": 193, "900 K": 200}, "gap_of_these_bands_eV": 5.42}, "structure": {"cell": {"a": 11.221, "c": 8.169}, "sites": [["K", "8h", 0.1832, 0.1819, 0], ["Sc", "4e", 0, 0, 0.2551], ["Si", "16i", 0.0112, 0.6863, 0.3084], ["O", "8h", 0.183, 0.4466, 0], ["O", "16i", 0.0014, 0.1842, 0.2348], ["O", "16i", 0.1138, 0.6149, 0.2048], ["F", "2a", 0, 0, 0], ["F", "2b", 0, 0, 0.5]], "relaxed_in": "r²SCAN", "starting_structure": "a measured one from the Crystallography Open Database"}, "ground_state": {"method": "r²SCAN", "program": "dft", "energy_above_hull_meV_per_atom": 0, "magnetic_order": "none"}, "notes_on_the_results": {"notes": ["The bands have a gap of 5.42 eV, against a gap of 5.42 eV without spin–orbit coupling.", "Within 0.3 eV of their top, the valence bands have maxima at the zone-boundary point k = (1, 0, 0) (one valley). Here k is in the reciprocal axes of the conventional cell. Valleys with a barrier of under 15 meV between them count as one."]}, "run_times": {"this_property": ["r²SCAN+SOC single point with band energies, 3 runs (36 atoms, 3×3×3 k-mesh): from 19 s (bands at 21 k-points) to 2.3 min (bands at 77 k-points) on 16 vCPUs, summing to 3.2 min.", "BoltzTraP2, band interpolation and Boltzmann transport (36 atoms, 22 bands, 80 irreducible k-points): 5 s on 4 vCPUs (AMD EPYC).", "BoltzTraP2, band interpolation and search for valleys (36 atoms, 22 bands, 80 irreducible k-points): 2 s on 4 vCPUs (AMD EPYC).", "Together these used 52 vCPU-minutes."]}}